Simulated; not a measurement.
{"material": "amorphous Hf₄₀Ti₃₈Al₂₂ oxide", "family": "amorphous high-κ oxides", "design": {"base": "Hf", "second": "Al", "second_percent": 22, "third": "Ti", "third_percent": 38, "fourth": null, "fourth_percent": 0, "nitrogen": 0}, "nominal_atomic_percent": {"Al": 7.61, "Hf": 13.84, "O": 65.4, "Ti": 13.15}, "method": "One cell of this glass, which learned potentials quenched from the melt and DFT then relaxed. One cell's values scatter about the glass's. Springs kept the hot anions from pairing. So fast a quench leaves more disorder than a real glass has, and the composition may really crystallise or unmix. VASP then calculated the cells in r²SCAN+rVV10 at one k-point, without spin. A cell counts as relaxed if no force is over 0.15 eV/Å. A learned potential proposes how the ions follow a strain or a field, and directions in which it slides are pinned. That can leave one cell's modulus a fifth too high. The moduli are Voigt's averages, an upper bound. Neighbours are counted within 1.32 times the cation's usual distance to its three nearest anions, and their means are over the cations. The mean bond length averages each kind of bond's median. The formation energy is from the elements' crystals and molecules, whose runs had their own cutoff and k-meshes, with no correction. The electrons' responses are plain r²SCAN's. The spectrum is of independent electrons on a finer mesh, with the empty bands raised by HSE06's shift. Tauc's line is fitted where α is 30,000 to 200,000 per cm, and no gap is given where it ends well below the cells' lowest transitions. The index is at 633 nm, from ε∞ in a finite field, with that spectrum's dispersion.", "check_against_measurements": {"summary": "Against measurements on dense films and bulk glasses of oxides and oxynitrides, this method's mean error, and its root-mean-square error in a change, were: density 1% low and 5% (45 cases); Young's modulus 18% low and 21% (29 cases); index 1% high and 3% (34 cases); dielectric constant κ 3% low and 37% (76 cases); Tauc gap 13% low and 23% (31 cases, and 1 with no value). Over amorphous materials of all sorts, they were 1% high and 2% for 50 bond lengths, and 1% high and 13% for 53 coordination numbers. No formation energy or thermal conductivity was compared.", "properties": {"density": {"bar": "met", "least_change_taken_as_resolved": "12%"}, "Young's modulus": {"bar": "missed, with an error in a change of 21% (23% among films), against a bar of 11% and 64% for predicting no change", "least_change_taken_as_resolved": "26%"}, "refractive index": {"bar": "missed, with an error in a change of 4.1% among films, against a bar of 3.5% and 19% for predicting no change", "least_change_taken_as_resolved": "7%"}, "dielectric constant κ": {"bar": "missed, with an error in a change of 37% (45% among films), against a bar of 15% and 90% for predicting no change", "least_change_taken_as_resolved": "57%"}, "Tauc gap": {"bar": "missed, with an error in a change of 23%, against a bar of 9% and 39% for predicting no change", "least_change_taken_as_resolved": "26%"}, "mean bond length": {"bar": "missed, with an error in a change of 2.7% among films, against a bar of 2% and 22% for predicting no change", "least_change_taken_as_resolved": "4%"}, "mean coordination number": {"bar": "missed, with an error in a change of 13% (15% among films), against a bar of 10% and 69% for predicting no change", "least_change_taken_as_resolved": "17%"}}}, "atoms_in_the_cell": {"Al": 8, "Hf": 14, "O": 68, "Ti": 14}, "density_g_per_cm3": 6.101, "youngs_modulus_gpa": 128.285, "mean_coordination": 5.722, "mean_bond_length_angstrom": 1.995, "formation_energy_ev_per_atom": -3.452, "static_dielectric_constant": 18.765, "refractive_index": 2.129, "tauc_gap_ev": 4.178, "bulk_modulus_gpa": 124.183, "shear_modulus_gpa": 48.306, "electronic_dielectric_constant": 4.35, "hse06_gap_between_levels_at_gamma_ev": 3.927, "failures": [], "structure_from_the_learned_potential": {"cubic_cell_side_angstrom": 10.668, "positions_angstrom": {"Al": [[6.777, 1.747, 7.133], [9.278, 0.374, 6.069], [0.194, 8.186, 6.722], [9.409, 9.5, 8.574], [8.605, 7.334, 10.454], [0.45, 0.88, 0.135], [5.978, 9.871, 8.442], [0.113, 5.261, 5.474]], "Hf": [[3.62, 0.371, 0.655], [2.936, 3.273, 9.675], [0.461, 6.931, 1.471], [3.417, 6.126, 0.472], [8.722, 9.849, 1.495], [8.622, 7.0, 4.307], [8.615, 4.219, 2.861], [2.066, 5.526, 7.722], [6.339, 10.045, 4.774], [3.129, 5.543, 4.137], [10.646, 2.94, 8.037], [3.463, 1.596, 3.832], [2.281, 8.827, 9.281], [3.481, 1.251, 7.558]], "O": [[3.316, 4.08, 0.878], [10.336, 0.481, 1.79], [6.249, 5.221, 7.83], [3.196, 5.088, 6.16], [1.816, 2.104, 0.73], [1.068, 4.957, 1.076], [6.701, 3.149, 2.514], [4.521, 9.64, 5.422], [10.454, 7.567, 4.975], [3.403, 3.619, 3.337], [8.357, 4.14, 0.636], [3.311, 7.585, 4.507], [3.96, 1.519, 9.741], [7.664, 10.459, 8.752], [5.78, 4.021, 0.081], [5.047, 8.223, 2.598], [1.103, 4.262, 9.239], [3.067, 1.556, 5.694], [1.237, 5.135, 4.118], [9.673, 6.136, 2.573], [0.448, 6.427, 6.922], [9.204, 8.829, 3.283], [3.39, 8.878, 0.896], [4.815, 9.567, 9.744], [1.788, 10.441, 10.393], [7.404, 6.159, 9.773], [1.836, 7.184, 10.372], [6.17, 8.386, 7.533], [10.303, 0.312, 4.618], [8.633, 7.957, 8.804], [9.516, 9.442, 6.737], [3.387, 5.284, 9.279], [6.831, 8.084, 4.456], [9.202, 5.012, 4.74], [7.757, 1.033, 0.757], [8.156, 6.802, 6.321], [5.457, 0.63, 7.522], [7.265, 5.868, 3.116], [9.838, 8.346, 0.74], [3.039, 9.953, 7.688], [4.719, 5.594, 2.395], [1.434, 2.136, 3.433], [1.44, 9.147, 5.695], [8.895, 2.479, 3.897], [10.356, 3.29, 2.014], [7.423, 10.532, 3.029], [9.932, 6.116, 10.555], [1.723, 1.926, 8.428], [5.094, 7.006, 0.017], [3.992, 3.297, 7.849], [3.053, 10.542, 2.801], [0.494, 8.815, 8.42], [2.85, 7.473, 7.61], [1.143, 8.692, 2.698], [7.358, 8.507, 0.623], [6.075, 3.033, 6.165], [5.449, 1.02, 3.96], [10.095, 2.225, 10.089], [9.177, 4.221, 8.894], [5.246, 5.602, 4.994], [5.509, 10.52, 1.279], [4.522, 1.972, 1.801], [0.694, 4.006, 6.575], [2.5, 6.729, 2.262], [7.522, 0.553, 5.92], [9.723, 10.512, 10.036], [7.254, 2.45, 8.748], [9.499, 1.462, 7.393]], "Ti": [[7.325, 4.375, 9.668], [7.264, 6.972, 7.814], [6.345, 1.207, 2.247], [3.162, 8.704, 6.181], [1.716, 3.496, 2.049], [3.158, 8.616, 2.754], [10.334, 1.693, 3.227], [5.126, 3.83, 1.742], [8.358, 1.273, 9.736], [0.171, 9.175, 4.1], [10.132, 4.32, 10.637], [5.766, 6.696, 3.639], [5.106, 4.42, 6.681], [5.462, 8.607, 0.669]]}}, "structure_relaxed_by_dft": {"cubic_cell_side_angstrom": 10.678, "positions_angstrom": {"Al": [[6.782, 1.748, 7.134], [9.271, 0.377, 6.061], [0.195, 8.206, 6.729], [9.411, 9.506, 8.586], [8.613, 7.343, 10.473], [0.455, 0.873, 0.128], [5.984, 9.883, 8.457], [0.114, 5.259, 5.493]], "Hf": [[3.621, 0.378, 0.647], [2.936, 3.277, 9.684], [0.473, 6.938, 1.475], [3.42, 6.119, 0.479], [8.733, 9.854, 1.501], [8.635, 7.009, 4.294], [8.624, 4.219, 2.867], [2.067, 5.523, 7.731], [6.347, 10.046, 4.756], [3.131, 5.558, 4.143], [10.656, 2.931, 8.054], [3.473, 1.603, 3.829], [2.286, 8.824, 9.287], [3.479, 1.25, 7.572]], "O": [[3.316, 4.069, 0.887], [10.351, 0.485, 1.779], [6.261, 5.236, 7.821], [3.21, 5.127, 6.163], [1.82, 2.096, 0.723], [1.088, 4.961, 1.077], [6.703, 3.15, 2.506], [4.542, 9.635, 5.444], [10.446, 7.603, 4.988], [3.406, 3.632, 3.33], [8.371, 4.125, 0.634], [3.307, 7.6, 4.51], [3.971, 1.534, 9.748], [7.676, 10.46, 8.77], [5.773, 4.033, 0.073], [5.046, 8.232, 2.597], [1.093, 4.262, 9.261], [3.088, 1.54, 5.693], [1.241, 5.156, 4.143], [9.682, 6.127, 2.567], [0.462, 6.448, 6.915], [9.22, 8.831, 3.271], [3.396, 8.892, 0.909], [4.81, 9.591, 9.759], [1.797, 10.447, 10.4], [7.413, 6.158, 9.799], [1.832, 7.197, 10.404], [6.178, 8.382, 7.569], [10.298, 0.31, 4.61], [8.644, 7.958, 8.818], [9.528, 9.47, 6.755], [3.374, 5.291, 9.302], [6.846, 8.082, 4.435], [9.216, 5.018, 4.745], [7.761, 1.03, 0.76], [8.175, 6.829, 6.325], [5.461, 0.642, 7.555], [7.278, 5.859, 3.123], [9.852, 8.349, 0.743], [3.041, 9.959, 7.695], [4.737, 5.604, 2.382], [1.44, 2.138, 3.429], [1.448, 9.155, 5.705], [8.903, 2.479, 3.892], [10.376, 3.298, 2.017], [7.436, 10.537, 3.026], [9.937, 6.116, 10.576], [1.717, 1.917, 8.447], [5.088, 7.021, 0.006], [3.942, 3.323, 7.839], [3.056, 10.556, 2.808], [0.495, 8.824, 8.431], [2.85, 7.477, 7.638], [1.139, 8.689, 2.697], [7.367, 8.521, 0.621], [6.061, 3.032, 6.178], [5.447, 1.0, 3.949], [10.11, 2.218, 10.099], [9.183, 4.216, 8.91], [5.259, 5.601, 4.99], [5.502, 10.522, 1.291], [4.522, 1.973, 1.8], [0.714, 4.024, 6.609], [2.505, 6.731, 2.268], [7.511, 0.541, 5.923], [9.738, 10.526, 10.037], [7.255, 2.437, 8.76], [9.48, 1.499, 7.359]], "Ti": [[7.338, 4.377, 9.693], [7.284, 6.973, 7.822], [6.347, 1.197, 2.24], [3.173, 8.712, 6.198], [1.724, 3.482, 2.038], [3.154, 8.629, 2.752], [10.344, 1.695, 3.217], [5.132, 3.83, 1.743], [8.36, 1.277, 9.75], [0.172, 9.188, 4.102], [10.16, 4.332, 10.649], [5.775, 6.697, 3.63], [5.107, 4.436, 6.681], [5.463, 8.614, 0.663]]}}, "run_times": ["melt and quench on the learned potential PET-MAD-S 1.6 (with VASP's single points, to correct its pressure), 6 runs (96 to 104 atoms): 5,300 to 8,952 s each on 4 vCPUs (AMD EPYC).", "r²SCAN+rVV10 relaxation in VASP, 6 runs (96 to 104 atoms): 266 to 1,797 s each on 16 vCPUs (AMD EPYC, Intel Xeon).", "r²SCAN response to a field in VASP, 4 runs (101 to 104 atoms): 833 to 1,946 s each on 16 vCPUs (AMD EPYC, Intel Xeon).", "r²SCAN+rVV10 force constants in VASP, 4 runs (101 to 104 atoms): 355 to 1,675 s each on 16 vCPUs (AMD EPYC).", "r²SCAN+rVV10 elastic constants in VASP, 6 runs (96 to 104 atoms): 1,195 to 2,532 s each on 16 vCPUs (AMD EPYC).", "HSE06 levels in VASP, 4 runs (101 to 104 atoms): 175 to 386 s each on 16 vCPUs (AMD EPYC, Intel Xeon).", "r²SCAN optical spectrum in VASP, 4 runs (101 to 104 atoms): 768 to 999 s each on 16 vCPUs (AMD EPYC, Intel Xeon)."]}